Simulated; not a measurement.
{"formula": "AmZrO3", "space_group": "Pnma", "property": "magnetic ground state among collinear orders", "method": {"name": "r²SCAN", "program": "dft", "known_error": "On compounds of Ce, Yb and the actinides in our tests, it told rightly whether a magnet has a net moment or is an antiferromagnet in 29 of 41, and gave moments to 30 of 43 that have no magnetic order."}, "notes": ["The moments are spins alone, and a site's is that within a sphere whose radius is about 0.4 of its atom's shortest bond.", "The values with spin–orbit coupling rest on a further run, with no atom moved and the spins started along c. All the others leave it out.", "Nearly all the compounds of Am from which the hull is built are copies of like elements' compounds, so a missing competing phase is likelier than usual.", "A partly filled 5f shell has several states in r²SCAN, and a calculation can end in one that is up to 0.1 eV per atom above the lowest, with another gap and another ranking of the magnetic orders. In our tests against measurement, r²SCAN bound trivalent americium too weakly, by about 0.8 eV for each Am atom, and tetravalent by 0.4. So it can make americium divalent where it really isn't.", "The moments on americium are the spins alone, without the orbital moment. In trivalent americium, the usual kind, the orbital moment cancels the spin, so americium may really have no moment.", "The fillings of the 5f orbitals in these states weren't compared, so some of the difference between them may not be a coupling of the spins.", "r²SCAN puts the filled 5f levels of americium too high and the empty ones too low, so the real gap may be much wider than r²SCAN's, as it was by 1.5 to 2 eV in our tests of three dioxides.", "The ground state's two gaps alone don't show whether spin–orbit coupling has inverted the bands.", "With spin–orbit coupling a gap in r²SCAN is usually too narrow, unless the bands are inverted, so it needn't be nearer the real one than the gap without."], "caution": "Some of these results are doubtful; see the notes after them.", "values": {"magnetic_order": "antiferromagnetic", "kind_of_order_is_decided_in_this_method": true, "net_moment_μB_per_formula_unit": 0.0, "site_moments_μB": {"Am": [6.09, -6.09]}, "with_spin_orbit": {"sizes_of_spin_moments_μB": {"Am": 5.89}}, "without_it_on_the_same_k_points": {"sizes_of_spin_moments_μB": {"Am": 6.09}}, "list_of_orders": [{"order": "the ground state's order (spins opposed in all of the Am–Am pairs at 3.99 Å, all at 4.13 Å, all at 4.23 Å and none at 5.55 Å)", "energy_meV_per_magnetic_atom": -24}, {"order": "spins opposed in all of the Am–Am pairs at 3.99 Å, half at 4.13 Å, all at 4.23 Å and half at 5.55 Å", "energy_meV_per_magnetic_atom": -16.6}, {"order": "spins opposed in none of the Am–Am pairs at 3.99 Å, all at 4.13 Å, none at 4.23 Å and all at 5.55 Å", "energy_meV_per_magnetic_atom": -11.7}, {"order": "spins opposed in half of the Am–Am pairs at 3.99 Å, half at 4.13 Å, half at 4.23 Å and half at 5.55 Å", "energy_meV_per_magnetic_atom": -11.3}, {"order": "parallel spins", "energy_meV_per_magnetic_atom": 0}]}, "structure": {"cell": {"a": 5.858, "b": 8.18, "c": 5.76}, "sites": [["Am", "4c", 0.0454, 0.25, 0.4855], ["Zr", "4a", 0, 0, 0], ["O", "4c", 0.4768, 0.25, 0.592], ["O", "8d", 0.2131, 0.5497, 0.712]], "relaxed_in": "r²SCAN", "starting_structure": "a guess, made by putting other elements into another crystal's structure, with its cell estimated from like compounds, by learned potentials and a fit to DFT's volumes"}, "ground_state": {"method": "r²SCAN", "program": "dft", "energy_above_hull_meV_per_atom": 0}, "notes_on_the_results": {"notes": ["By their coarse meshes of k-points, the list's energies can be several meV off.", "Spins are opposed in all of the Am–Am pairs at 3.99 Å and in all at 4.13 Å. The spins form alternating (110) layers, 2.4 Å apart. The pairs that O bridges at over 140° are Am–O–Am at 5.55 Å (161°), all parallel.", "This is the lowest state found from 14 collinear starts. The list's distances and energies, per Am, are from rougher runs with fewer k-points, on the structure relaxed from parallel spins. With the full k-points, and relaxed only where that promised a gain, this state lies 24 meV per Am below parallel spins. Relaxing this order promised next to no gain, so its structure is the one to which the parallel start relaxed. The list leaves out further states, from −10.3 up."]}}